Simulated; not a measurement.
{"formula": "EuMg2Bi2", "space_group": "P-3m1", "property": "effective masses", "method": {"name": "r²SCAN+rVV10 without spin–orbit coupling or phonons, as the bare bands' conductivity masses, averaged over each edge's carriers at 300 K", "program": "The DFT code and BoltzTraP2 26.3.1", "known_error": "We have no test on magnets, whose masses depend strongly on the functional."}, "notes": ["A carrier's mass is the harmonic mean over directions.", "The distance to the next band is the least at one k-point, among the states within 0.1 eV of the edge.", "Spin–orbit coupling splits a degenerate valence top, and can make the holes' density-of-states mass lighter.", "The moments are held in their order, which a real crystal may have lost at 300 K. Another order, even of nearly the same energy, can halve or double a heavy mass.", "r²SCAN+rVV10 puts europium's filled 4f states too high, so the holes here may be theirs where a real crystal's aren't.", "The remaining notes are on the crystal's structure and ground state.", "r²SCAN can make the volume of a compound of divalent Eu 5% too small.", "r²SCAN puts europium's filled 4f states too high, so the real gap may be much wider than r²SCAN's.", "With spin–orbit coupling a gap in r²SCAN+rVV10 is usually too narrow, so it needn't be nearer the real one than the gap without.", "r²SCAN+rVV10 can choose the wrong magnetic order, or give one to a crystal that really has none."], "caution": "Some of these results are doubtful; see the notes after them.", "values": {"electron_mass_mₑ": 0.31, "electron_masses_by_direction_mₑ": {"in the ab plane": 0.21, "along c": 11}, "electron_density_of_states_mass_mₑ": 1.4, "effective_density_of_conduction_states_at_300_K_per_cm3": 4.3e+19, "distance_to_the_next_conduction_band_of_its_spin_eV": 0.27, "hole_mass_mₑ": 1.7, "hole_masses_by_direction_mₑ": {"in the ab plane": 1.2, "along c": 11}, "hole_density_of_states_mass_mₑ": 2.4, "effective_density_of_valence_states_at_300_K_per_cm3": 9.3e+19, "distance_to_the_next_valence_band_of_its_spin_eV": 0.0}, "measured": ["Measured: hole mass 0.32 m_e (single crystal, density-of-states mass from room-temperature Seebeck and Hall data).", "Measured: hole mass 0.71 m_e (powder, 300 K, Seebeck and Hall)."], "structure": {"cell": {"a": 4.773, "c": 7.8}, "sites": [["Eu", "1a", 0, 0, 0], ["Mg", "2d", "1/3", "2/3", 0.372], ["Bi", "2d", "1/3", "2/3", 0.7521]], "relaxed_in": "r²SCAN+rVV10", "starting_structure": "a measured one from the Crystallography Open Database"}, "ground_state": {"method": "r²SCAN+rVV10", "program": "dft", "energy_above_hull_meV_per_atom": 0, "magnetic_order": "antiferromagnetic"}, "notes_on_the_results": {"notes": ["Spin–orbit coupling, which is left out, takes much of r²SCAN+rVV10's gap, so the real masses may be far from these, and even several times lighter.", "Two bands of one spin meet at the valence top.", "The gap of these bands, 0.23 eV, is well under HSE06's, 0.98, so a light band's mass is probably too light.", "The magnetic cell is twice as large as the crystal's primitive cell. That folds the bands, so the next band can be the same one, brought from another wavevector."]}, "run_times": {"this_property": ["r²SCAN+rVV10 single point with band energies, 7 runs (10 atoms, 432 k-points, spin-polarised): from 8 s (bands at 1 k-point) to 31 s (bands at 320 k-points) on 16 vCPUs (AMD EPYC), summing to 2.6 min.", "BoltzTraP2, band interpolation and Boltzmann transport (10 atoms, 18 bands, 624 irreducible k-points): 20 s on 4 vCPUs (AMD EPYC).", "Together these used 43 vCPU-minutes."]}}